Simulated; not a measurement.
{"material": "amorphous Ti₀.₇Hf₀.₃O₂ on InGaAs₂", "family": "amorphous insulators on silicon, germanium and other cubic channels", "design": {"channel": "InGaAs2", "host": "Ti", "guest": "Hf", "share": 0.3, "nitrogen": 0}, "what": "one cell of amorphous Ti₀.₇Hf₀.₃O₂", "formula": "Hf10Ti24O68", "method": "Quenched from the melt with the learned potential PET-MAD, which also gave the vibrations, and relaxed with its cell in r²SCAN (our DFT code). The gap with vibrations is from one snapshot, so its difference from the gap at rest is noisy. A gap is at Γ. It passes over one filled level for every 20 anions, and up to as many empty ones that are spread over fewer than ten atoms. The number of empty levels that are passed over is 0 in r²SCAN, 0 in HSE06, and in dielectric-dependent PBE0 0 at rest and 2 in the snapshot. So those four gaps may not all end on the same level. With no empty level passed over in each, and the same filled ones, the gaps would be 3.46, 4.68, 5.14 and 4.85 eV. Our DFT code is version 0.2.0, and VASP is version 6.6.1, in our patched build r10. PET-MAD gives forces in two ways, as the gradient of its energy and by a quicker direct prediction, which needn't agree with it. This cell was quenched with the gradient, and the glasses in the method's own check against measurements with the direct forces. The optical permittivity is from r²SCAN in VASP.", "check_against_measurements": {"summary": "This method failed its check, against internal photoemission from one group on 12 channels and photoemission from seven groups on silicon. Between channels, a change in the insulator's conduction edge over the channel's valence edge was 0.68 eV off (root mean square), where 0.5 was allowed and predicting no change gives 0.70. A change of insulator was 0.69 eV off for electrons, against 0.64, and 0.87 for holes, against 0.92. Without silica, both were about twice as far off as predicting no change. Against internal photoemission, the conduction edges of insulators other than silica lay 0.5 eV too low on silicon, on average, and 0.5 eV too high on germanium. Barriers for holes were 0.7 eV too high on average, and Al₂O₃'s and HfO₂'s on silicon 0.9 to 2.3 eV too high. Nine of the alloy channels weren't compared, SiGe among them. The channel's gap, which the barrier for electrons subtracts, is unchecked, as are the density, the permittivity and the bonds.", "properties": {}}, "caveats": ["By our own rule, a cell is partly crystallised if its cations' strongest Bragg peak is over half a perfect crystal's. Glassy ones have 0.15 to 0.4 of it, and some lie between.", "The hybrid's gaps of these glasses can miss those of real films by about 2 eV either way. Silica's is 9.9 eV against a measured 8.9 (Afanas'ev and Stesmans, 2000)."], "quench_ps": 13.8, "partly_crystallised": false, "density_g_cm3": 5.104, "optical_permittivity_zz": 4.59, "gap_ev": {"r2scan": 3.462, "hse06": 4.684, "dielectric_dependent_pbe0": 5.137, "dielectric_dependent_pbe0_with_vibrations": 4.973}, "cations": {"Hf": {"anions_around": 6.5, "median_bond_angstrom": 2.114}, "Ti": {"anions_around": 5.083, "median_bond_angstrom": 1.892}}, "largest_force_left_ev_angstrom": 0.057, "structure_from_learned_potential": {"lattice_angstrom": [[10.925, 0.0, 0.0], [0.0, 10.925, 0.0], [0.0, 0.0, 10.925]], "sites_fractional": [["Hf", 0.3235, 0.9637, 0.5052], ["Hf", 0.2693, 0.774, 0.7379], ["O", 0.0837, 0.5853, 0.1811], ["O", 0.9302, 0.7095, 0.5065], ["Ti", 0.619, 0.945, 0.5501], ["O", 0.6405, 0.8045, 0.3129], ["O", 0.6101, 0.604, 0.493], ["Ti", 0.6645, 0.796, 0.0557], ["O", 0.2155, 0.865, 0.1019], ["O", 0.4271, 0.174, 0.7657], ["Hf", 0.1845, 0.3013, 0.1189], ["O", 0.6633, 0.0298, 0.4108], ["O", 0.8067, 0.4531, 0.5955], ["Ti", 0.4061, 0.3663, 0.9651], ["Ti", 0.1272, 0.2169, 0.8037], ["Ti", 0.4527, 0.6726, 0.5215], ["O", 0.0257, 0.9392, 0.2143], ["O", 0.5374, 0.7321, 0.9406], ["O", 0.0733, 0.2433, 0.4215], ["O", 0.8363, 0.4844, 0.0408], ["Hf", 0.765, 0.7017, 0.3991], ["O", 0.0922, 0.8306, 0.624], ["O", 0.515, 0.4776, 0.255], ["O", 0.8631, 0.1421, 0.2304], ["O", 0.1691, 0.0061, 0.4022], ["O", 0.9983, 0.1996, 0.6578], ["O", 0.3457, 0.9161, 0.9149], ["O", 0.2919, 0.7744, 0.537], ["Hf", 0.6712, 0.4727, 0.1555], ["O", 0.3234, 0.4294, 0.0944], ["Ti", 0.8044, 0.5279, 0.7476], ["Ti", 0.1992, 0.9784, 0.2395], ["O", 0.8928, 0.9192, 0.7525], ["Ti", 0.4991, 0.5921, 0.8488], ["Ti", 0.6132, 0.1518, 0.0549], ["O", 0.6019, 0.9702, 0.7193], ["O", 0.8447, 0.375, 0.8114], ["O", 0.7591, 0.159, 0.7265], ["O", 0.3563, 0.5725, 0.427], ["Ti", 0.2106, 0.4946, 0.7991], ["Ti", 0.9289, 0.8641, 0.5936], ["O", 0.1974, 0.1196, 0.1548], ["O", 0.6716, 0.3144, 0.3], ["O", 0.1567, 0.3663, 0.7184], ["Ti", 0.7397, 0.1679, 0.3369], ["O", 0.6508, 0.5642, 0.7783], ["O", 0.7573, 0.5295, 0.3218], ["O", 0.1904, 0.0682, 0.8439], ["O", 0.5344, 0.483, 0.9869], ["O", 0.2342, 0.2954, 0.9366], ["Ti", 0.8965, 0.0093, 0.1249], ["O", 0.3842, 0.4516, 0.8132], ["Ti", 0.9997, 0.5449, 0.0498], ["Ti", 0.3595, 0.52, 0.2582], ["O", 0.6935, 0.3053, 0.0619], ["O", 0.313, 0.3204, 0.5301], ["Ti", 0.4483, 0.017, 0.8105], ["O", 0.3739, 0.9543, 0.3096], ["O", 0.1868, 0.6135, 0.6831], ["Ti", 0.1566, 0.9478, 0.9491], ["O", 0.4397, 0.6678, 0.6888], ["O", 0.9416, 0.0008, 0.5065], ["O", 0.464, 0.0873, 0.5257], ["O", 0.0031, 0.2115, 0.9025], ["O", 0.8919, 0.7347, 0.2733], ["O", 0.6059, 0.0904, 0.2077], ["O", 0.9038, 0.6589, 0.7863], ["Hf", 0.1206, 0.6821, 0.5022], ["Ti", 0.8481, 0.2689, 0.6499], ["Ti", 0.0753, 0.1089, 0.517], ["O", 0.9675, 0.7188, 0.0321], ["O", 0.3667, 0.9282, 0.6898], ["O", 0.7897, 0.2495, 0.4862], ["O", 0.6838, 0.6529, 0.1156], ["O", 0.5167, 0.872, 0.124], ["O", 0.989, 0.9618, 0.9806], ["O", 0.4986, 0.8488, 0.4899], ["O", 0.5578, 0.3346, 0.5668], ["O", 0.1411, 0.7628, 0.3394], ["O", 0.7455, 0.8373, 0.5499], ["Ti", 0.0363, 0.7528, 0.211], ["Hf", 0.6773, 0.4202, 0.4585], ["Hf", 0.867, 0.3035, 0.9857], ["Ti", 0.9354, 0.7923, 0.8829], ["O", 0.7735, 0.9113, 0.1378], ["O", 0.0147, 0.3543, 0.0957], ["O", 0.3205, 0.6652, 0.8917], ["O", 0.0941, 0.5046, 0.4757], ["O", 0.7662, 0.8337, 0.9178], ["O", 0.4674, 0.2239, 0.0263], ["Ti", 0.4326, 0.2346, 0.601], ["Hf", 0.3757, 0.7728, 0.039], ["O", 0.3544, 0.6614, 0.1785], ["O", 0.5834, 0.0299, 0.9336], ["Hf", 0.7491, 0.0099, 0.835], ["O", 0.217, 0.0967, 0.6007], ["Ti", 0.1782, 0.37, 0.4453], ["Ti", 0.5461, 0.9361, 0.2819], ["O", 0.235, 0.3829, 0.2867], ["O", 0.0959, 0.5189, 0.9189], ["O", 0.1204, 0.8155, 0.8552], ["O", 0.7943, 0.1161, 0.9892]]}, "structure_after_r2scan": {"lattice_angstrom": [[10.731, -0.073, -0.314], [-0.073, 10.984, 0.021], [-0.314, 0.021, 11.109]], "sites_fractional": [["Hf", 0.3247, 0.956, 0.4991], ["Hf", 0.2679, 0.7824, 0.7394], ["O", 0.0736, 0.5841, 0.1943], ["O", 0.9297, 0.7141, 0.515], ["Ti", 0.6204, 0.9485, 0.549], ["O", 0.6316, 0.8032, 0.3173], ["O", 0.6119, 0.6034, 0.4981], ["Ti", 0.6657, 0.794, 0.0507], ["O", 0.2294, 0.8826, 0.0907], ["O", 0.4361, 0.1699, 0.7547], ["Hf", 0.1876, 0.3028, 0.126], ["O", 0.6602, 0.0278, 0.4041], ["O", 0.7982, 0.4459, 0.594], ["Ti", 0.4052, 0.3644, 0.9721], ["Ti", 0.1243, 0.2255, 0.8133], ["Ti", 0.4533, 0.671, 0.5307], ["O", 0.0312, 0.9319, 0.2028], ["O", 0.535, 0.7295, 0.9403], ["O", 0.074, 0.246, 0.4157], ["O", 0.8322, 0.4859, 0.0443], ["Hf", 0.7606, 0.7009, 0.4049], ["O", 0.1034, 0.8432, 0.6241], ["O", 0.5258, 0.4796, 0.2741], ["O", 0.8672, 0.1334, 0.2372], ["O", 0.1691, 0.009, 0.3932], ["O", 0.0073, 0.202, 0.6509], ["O", 0.3449, 0.9058, 0.8948], ["O", 0.2919, 0.768, 0.5397], ["Hf", 0.6738, 0.4728, 0.1556], ["O", 0.3355, 0.421, 0.1059], ["Ti", 0.7941, 0.5216, 0.7422], ["Ti", 0.2045, 0.9805, 0.2365], ["O", 0.8932, 0.9113, 0.7508], ["Ti", 0.4947, 0.5879, 0.8521], ["Ti", 0.618, 0.1482, 0.0502], ["O", 0.6102, 0.9692, 0.717], ["O", 0.8412, 0.3768, 0.8111], ["O", 0.7706, 0.155, 0.7268], ["O", 0.3585, 0.5754, 0.4243], ["Ti", 0.2029, 0.5112, 0.8087], ["Ti", 0.934, 0.8716, 0.5946], ["O", 0.1994, 0.1261, 0.1636], ["O", 0.6782, 0.3123, 0.2938], ["O", 0.1442, 0.3772, 0.7374], ["Ti", 0.7424, 0.1647, 0.3353], ["O", 0.6407, 0.5496, 0.7824], ["O", 0.7603, 0.5312, 0.3286], ["O", 0.1842, 0.07, 0.8352], ["O", 0.5367, 0.4831, 0.9986], ["O", 0.2337, 0.2901, 0.9493], ["Ti", 0.8973, 0.0124, 0.1235], ["O", 0.3763, 0.4511, 0.8248], ["Ti", 0.9977, 0.5473, 0.0552], ["Ti", 0.3663, 0.5235, 0.2611], ["O", 0.6953, 0.3035, 0.0624], ["O", 0.3012, 0.3318, 0.5455], ["Ti", 0.4555, 0.0144, 0.8031], ["O", 0.3773, 0.9479, 0.3082], ["O", 0.1745, 0.6215, 0.687], ["Ti", 0.1511, 0.9516, 0.9412], ["O", 0.4366, 0.6643, 0.6955], ["O", 0.9455, 0.0053, 0.5043], ["O", 0.4669, 0.0817, 0.519], ["O", 0.9964, 0.2138, 0.9], ["O", 0.883, 0.7418, 0.2818], ["O", 0.6067, 0.0921, 0.2018], ["O", 0.8966, 0.6506, 0.791], ["Hf", 0.1172, 0.6824, 0.5048], ["Ti", 0.8513, 0.2669, 0.6459], ["Ti", 0.0825, 0.1148, 0.5126], ["O", 0.9658, 0.7191, 0.0367], ["O", 0.3716, 0.9274, 0.6815], ["O", 0.7888, 0.2423, 0.4868], ["O", 0.6843, 0.6553, 0.1221], ["O", 0.5191, 0.8725, 0.1157], ["O", 0.9837, 0.965, 0.974], ["O", 0.4993, 0.8423, 0.5005], ["O", 0.5485, 0.3244, 0.5487], ["O", 0.138, 0.7635, 0.345], ["O", 0.7483, 0.8435, 0.5468], ["Ti", 0.0251, 0.7504, 0.2186], ["Hf", 0.6664, 0.4184, 0.4476], ["Hf", 0.8638, 0.3073, 0.9828], ["Ti", 0.9322, 0.7848, 0.8825], ["O", 0.7713, 0.9151, 0.1356], ["O", 0.0152, 0.3539, 0.0948], ["O", 0.3145, 0.6618, 0.8904], ["O", 0.0896, 0.5079, 0.4724], ["O", 0.7664, 0.8316, 0.9167], ["O", 0.4699, 0.2163, 0.0107], ["Ti", 0.4237, 0.2251, 0.5929], ["Hf", 0.373, 0.7735, 0.0344], ["O", 0.3573, 0.6588, 0.1708], ["O", 0.5923, 0.025, 0.9281], ["Hf", 0.7606, 0.0093, 0.8369], ["O", 0.2361, 0.1003, 0.5855], ["Ti", 0.1772, 0.3779, 0.4407], ["Ti", 0.5493, 0.9366, 0.2737], ["O", 0.2395, 0.3885, 0.2893], ["O", 0.0996, 0.5247, 0.9335], ["O", 0.1137, 0.814, 0.8558], ["O", 0.7989, 0.1197, 0.9926]]}, "run_times": ["r²SCAN and HSE06 on the channel's crystal in our DFT code (8 atoms): 279 s on 16 vCPUs (AMD EPYC).", "melt and quench of the insulator on the channel with PET-MAD, 10 runs (241 atoms): 1,043 to 1,632 s each on 16 vCPUs (AMD EPYC).", "r²SCAN relaxation of the stack in our DFT code, 10 runs (241 atoms): 284 to 987 s each on 16 vCPUs (AMD EPYC, Intel Xeon).", "melt, quench and vibrations of the glass with PET-MAD, on its energy's gradient, 6 runs (102 atoms): 4,078 to 4,319 s each on 4 vCPUs (AMD EPYC).", "r²SCAN relaxation of the glass in our DFT code, 6 runs (102 atoms): 180 to 432 s each on 16 vCPUs (AMD EPYC).", "levels of the glass in our DFT code, once with HSE06 and twice with dielectric-dependent PBE0, 6 runs (102 atoms): 377 to 1,117 s each on 16 vCPUs (AMD EPYC, Intel Xeon)."]}